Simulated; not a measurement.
{"formula": "Cu2CdSnS4", "space_group": "Pmn2_1", "property": "orbital make-up of the electronic states", "method": {"name": "r²SCAN, with Löwdin's projections of the states", "program": "our DFT code", "known_error": "In our tests on 61 crystals, our DFT code and VASP agreed within 0.05 eV on a centre and 1 point on a share nine times in ten, but another choice of orbitals often changes a share by 10 to 60% of itself, and typically moves a centre by 0.1 eV, or by 0.3 for an early metal's d and 0.7 for a metal's p."}, "notes": ["Our DFT code projects the states on free atoms' orbitals, made orthogonal by Löwdin's method, and our own script averages over energy, so counts and shares are approximate.", "A shell's centre is the mean energy of the middle 80% of its filled states, over all its element's atoms, and its marks are the means around their 10% and 90% points. Its count includes its share of the bonds, so a formally empty shell has one too.", "In our tests against measurement (in arXiv:1505.05245 and arXiv:2007.11150), r²SCAN put the d states of Zn and Cd 1.6 to 3.2 eV too high.", "Energies are from the valence-band top, and states are counted down to −12 eV, or −17 for Cd 4d, Sn 5s, Sn 5p and S 3p. A shell may have gaps between its marks, so its centre is a mean and needn't be a level. Weight in a distant band can pull a mark far out, and the centre too.", "The shares of the highest filled and the lowest empty state are means over any states that are degenerate with them. Those within 0.3 eV can differ, since a flatter band nearby can outweigh that state.", "These states are calculated without spin–orbit coupling, which would split Sn 5p.", "The remaining notes are on the crystal's structure and ground state.", "r²SCAN puts Cu's and Ag's filled d levels too high, so such a compound's gap is typically 0.6 to 1.1 eV too narrow, and can close."], "caution": "Some of these results are doubtful; see the notes after them.", "values": {"filled_shells": {"Cu 3d": {"electrons_per_atom": 9.8, "centre_eV": -1.77, "lower_mark_eV": -3.9, "upper_mark_eV": -0.7}, "Cd 4d": {"electrons_per_atom": 10.0, "centre_eV": -8.98, "lower_mark_eV": -9.2, "upper_mark_eV": -8.5}, "Sn 5s": {"electrons_per_atom": 1.2, "centre_eV": -9.19, "lower_mark_eV": -14.6, "upper_mark_eV": -4.8}, "Sn 5p": {"electrons_per_atom": 2.0, "centre_eV": null, "lower_mark_eV": null, "upper_mark_eV": -2.1}, "S 3p": {"electrons_per_atom": 4.9, "centre_eV": -4.0, "lower_mark_eV": -6.3, "upper_mark_eV": -1.1}}, "shares_within_0.3_eV_of_the_valence_band_top_percent": {"Cu 3d": 52, "S 3p": 43, "Sn 5p": 1, "the rest": 3}, "shares_within_0.3_eV_of_the_conduction_band_bottom_percent": {"S 3p": 30, "Sn 5s": 19, "Cu 3d": 7, "the rest": 44}, "shares_of_the_highest_filled_state_percent": {"Cu 3d": 50, "S 3p": 47, "Cd 4d": 1, "the rest": 1}, "shares_of_the_lowest_empty_state_percent": {"S 3p": 21, "Sn 5s": 20, "Cu 3d": 3, "the rest": 56}}, "structure": {"cell": {"a": 7.853, "b": 6.719, "c": 6.43}, "sites": [["Cu", "4b", 0.2504, 0.1677, 0], ["Cd", "2a", 0, 0.3335, 0.5015], ["Sn", "2a", 0, 0.6737, 0.9994], ["S", "2a", 0, 0.3235, 0.8981], ["S", "2a", 0, 0.6951, 0.3787], ["S", "4b", 0.257, 0.1477, 0.3573]], "relaxed_in": "r²SCAN", "starting_structure": "a guess, made by putting other elements into a known structure and scaling its cell"}, "ground_state": {"method": "r²SCAN", "program": "our DFT code", "energy_above_hull_meV_per_atom": 9, "magnetic_order": "none"}, "notes_on_the_results": {"notes": ["Part of Sn 5p lies far down, among the s bands, which pull its lower mark down to −13.9 eV, and can pull its centre too, which comes out at −6.72 eV, so neither is given as a value.", "At the conduction-band bottom the band is so light that few k-points lie near it, so the shares within 0.3 eV of it may be off by 10 points.", "The rest of the states lies in shells that aren't named, such as most elements' outer s, or in no orbital, as between the atoms. At the conduction-band bottom it is so large that the named shells are a poor description. Most metals' empty p shells aren't projected on, so their neighbours' counts and shares take in part of that weight."]}, "run_times": {"this_property": ["Our DFT code, r²SCAN single point with density of states (16 atoms, 100 k-points, 567-point k-mesh for the density of states): 44 s on 16 vCPUs (AMD EPYC)."]}}